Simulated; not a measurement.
{"step": "Cu(P(CH3)3)(acac)* → Cu(P(CH3)3)* + acac*", "abbreviations": {"acac": "acetylacetonate, C5H7O2"}, "face": "θ-CuAl₂(001)", "about": "Part of a network of reactions for the thermal atomic layer deposition of CuAl2 on itself. The slab was cut from the crystal at rev-vdW-DF2's lattice (a = 6.044, c = 4.870 Å), and is 7.1 Å thick, with its lowest 55% of atoms held and Al outermost. In rev-vdW-DF2 it had the lowest surface energy of 29 endings of 9 low-index faces that aren't polar, each in its smallest cell, at chemical potentials midway between those of the film's equilibria with its two neighbouring solids. In rev-vdW-DF2's tests of this slab with Cl, CO and an adatom, a finer k-mesh than the energies' moved an energy of adsorption by up to 0.07 eV (5.8%), a wider cell (where the site was the same) by 0.02 eV (1.8%), and more held layers by 0.10 eV (8.0%), where the percentages are of those energies' mean size. The film is taken to be this form of the crystal, though it may grow in another, or be amorphous.", "method": "Plane-wave PAW DFT in our DFT code. rev-vdW-DF2 made the structures and vibrations, from starts that learned potentials proposed, and r²SCAN+rVV10, optB88-vdW and RPBE are single points on those structures. optB88-vdW is close kin to rev-vdW-DF2, so their agreement shows little, and RPBE has no dispersion, so it binds large fragments too weakly. A star marks what is adsorbed. Each fragment is alone in its cell on a clean face, where a film that grows is crowded and rough. Energies are electronic, with no zero-point energy unless they say so. The slab is Al80Cu30, with its lowest 60 atoms held, in a cell of 1.83 nm² by 25 Å, with a dipole correction. Its k-mesh is 2×2 shifted for structures and 3×3 for energies, which are extrapolated from a Gaussian smearing of 0.2 eV. Each energy had a search for lower electronic states. rev-vdW-DF2's also tested for a magnet, and the other methods have spin only where it found one. Wavenumbers are with the slab held still, so by the reduced mass the stretch of a bond to one of its atoms is too low, by up to about half where that atom is much the lighter. Reactants and products are each at their lowest found, and apart, from runs that aren't among those timed here. For a metal complex that any cycle doses, a whole silane, H2, O2, O3 and N2O, that is only among the forms in which it lands from the gas. Free molecules and solids were relaxed in rev-vdW-DF2 too, in cells and meshes of their own, and each method has one cutoff for them and the slab. Atoms count as bonded within 1.22 times the sum of their covalent radii plus 0.1 Å, and hollows of different stacking aren't told apart.", "search": "The learned potential PET-MAD began 32 scans, and refined the lowest, which it also tried at 24 other places. Another learned potential climbed from 32 copies of the lowest tops. DFT tried 2 of the lowest paths, and a lower one may exist. Moves between sites and conformers are taken to be faster than the step. One calculator jumped between all these structures, which is the likely cause of any warning on its trajectory's energy.", "known_errors": ["Against 15 barriers of small molecules on Ru, Rh, Ir and NiAl, derived from measurements (three are those of functionals that match molecular beams, one of them RPBE), the mean absolute error was 0.41 eV (46% of the mean size) in rev-vdW-DF2, 0.50 (55%) in r²SCAN+rVV10, 0.35 (39%) in optB88-vdW and 0.16 (18%) in RPBE. On average rev-vdW-DF2 put the 7 from the gas 0.56 eV (77%) too low, the 5 splittings on the surface 0.29 eV (31%) too low and the 3 recombinations 0.28 eV (22%) too high. In rev-vdW-DF2, 29 differences between them of over 0.2 eV (0.87 on average) were 58% off, and 86% had the right sign. So rev-vdW-DF2 missed our pass mark (0.2 eV and 25%, with differences under 50% off and 85% right in sign). RPBE met it. Trends between faces are barely tested. No measured case had a halogen, a precursor or a large ligand, or was on Mo or a silicide.", "In all 26 whole reactions that were checked against tabulated enthalpies (of metal halides, carbonyls and RuO₄), all four methods put the way from the gaseous precursor to the film too far uphill, by a mean 1.6 to 1.9 eV a molecule (47% to 57% of the mean size). Their spread doesn't show this error, and how it's shared among the steps is unknown.", "A random 162 steps were searched again on PET-MAD alone, about three times as hard and from another seed. In rev-vdW-DF2 its top was over 0.1 eV lower (about 14% of a typical barrier) in 24, and that much higher in 11. Only 10 of the lower ones were converged saddles that lead to the products, and those were at most 0.5 eV lower.", "As a test of the program alone, VASP made r²SCAN+rVV10 single points on the same structures for 1099 steps of smaller fragments without spin. Its barriers differed from our DFT code's by a mean 0.004 eV (0.6% of their mean size), and by at most 0.03."], "outcome": "The top is a saddle that was converged on DFT's forces, with a negative curvature along its mode. DFT relaxations from its two sides gave the structures before and after it. Those could stop at 0.05 eV/Å, so either may be a shelf and no true minimum. The Cu–O distance is already 2.24 Å in the minimum before this saddle, as such a bond is stretched in the reactant too. DFT also followed that first stretch, and its top lies 0.07 eV lower in rev-vdW-DF2, though that is no converged saddle.", "top_above_the_free_molecule_eV": {"rev-vdW-DF2": -3.55, "r²SCAN+rVV10": -3.79, "optB88-vdW": -3.79, "RPBE": -1.59, "range": "2.20 eV, 69% of their mean size (0.24 eV without RPBE)", "signs": "agree"}, "reaction_energy_eV": {"rev-vdW-DF2": -0.69, "r²SCAN+rVV10": -0.76, "optB88-vdW": -0.63, "RPBE": -0.83, "range": "0.20 eV, 27% of their mean size (0.13 eV without RPBE)", "signs": "agree"}, "in_rev-vdW-DF2": {"apart": {"Cu(P(CH3)3)(acac)*": "Cu to 3 Al; O to 1 Al; C to 1 Al; O to 2 Al", "Cu(P(CH3)3)*": "Cu to 4 Al and 1 Cu", "acac*": "C to 1 Al (×2); O to 2 Al; O to 1 Al"}, "along_the_path": {"before": {"eV_against_the_top_on_the_structures_mesh": -0.07, "parting_Cu1–O15_Å": 2.24, "bonded": "Cu to 4 Al and 1 Cu; C to 1 Al; O to 2 Al; O to 1 Al"}, "top": {"eV_against_the_top_on_the_structures_mesh": 0.0, "parting_Cu1–O15_Å": 2.78, "bonded": "Cu to 4 Al and 1 Cu; C to 1 Al; O to 2 Al; O to 1 Al"}, "after": {"eV_against_the_top_on_the_structures_mesh": -0.06, "parting_Cu1–O15_Å": 3.38, "bonded": "Cu to 4 Al and 1 Cu; C to 1 Al; O to 2 Al; O to 1 Al"}}, "at_the_top": {"bonds_to_the_slab_Å": {"Cu1–Cu(s)": [2.36], "Cu1–Al(s)": [2.49, 2.54, 2.59, 2.87], "C6–Al(s)": [2.06], "O7–Al(s)": [1.89, 1.94], "O15–Al(s)": [1.76]}, "own_bonds_Å": {"C2–C6": 1.53, "C6–O7": 1.57, "C6–C8": 1.49, "C8–C10": 1.36, "C10–C11": 1.5, "C10–O15": 1.32, "Cu1–P20": 2.22, "C16–P20": 1.83, "P20–C21": 1.83, "P20–C25": 1.83}, "bader_charge_e": -2.82, "bader_charges_e": {"Cu1": -0.5, "C2": 0.01, "C6": -0.25, "O7": -1.41, "C8": -0.05, "C10": 0.6, "C11": 0.02, "O15": -1.42, "C16": -0.54, "P20": 1.56, "C21": -0.54, "C25": -0.52}, "work_function_eV": {"clean": 4.06, "with_it": 3.33}, "d_band_centre_of_the_bonded_atoms_when_clean_eV": -3.81, "largest_move_of_a_slab_atom_Å": 0.75, "wavenumbers_cm-1": "64i 33 43 54 91 96 97 106 126 150 159 165 170 186 201 207 222 231 240 244 248 259 274 285 293 346 367 442 504 536 546 594 632 649 710 710 770 771 825 831 899 929 934 939 954 1000 1010 1020 1068 1139 1228 1264 1264 1285 1341 1349 1370 1392 1400 1404 1408 1412 1414 1419 1421 1424 1443 1591 2893 2927 2928 2931 2947 2948 2989 2991 3009 3010 3019 3021 3024 3027 3035 3065", "structure_Å": "Cu1 0.00 0.00 1.34; C2 -2.34 5.05 2.75; H3 -3.05 5.50 2.03; H4 -2.93 4.52 3.53; H5 -1.79 5.88 3.22; C6 -1.36 4.08 2.09; O7 -2.27 3.01 1.41; C8 -0.47 3.58 3.17; H9 -0.73 3.92 4.18; C10 0.74 2.97 3.08; C11 1.70 2.91 4.24; H12 2.17 1.91 4.31; H13 2.52 3.62 4.05; H14 1.22 3.18 5.19; O15 1.22 2.42 1.97; C16 -2.22 0.07 3.93; H17 -3.01 -0.16 3.20; H18 -2.51 -0.33 4.92; H19 -2.11 1.16 3.99; P20 -0.64 -0.66 3.36; C21 -0.96 -2.46 3.45; H22 -1.30 -2.74 4.46; H23 -1.73 -2.75 2.71; H24 -0.03 -3.01 3.20; C25 0.45 -0.41 4.81; H26 1.46 -0.80 4.59; H27 0.53 0.66 5.03; H28 0.04 -0.93 5.69; Cu(s) 0.14 0.40 -0.98; Al(s) -1.78 1.57 0.29; Al(s) 1.55 2.17 0.26; Al(s) -1.42 -1.49 -0.07; Al(s) 2.01 -1.01 0.15; Al(s) -0.54 4.85 0.37; Al(s) -3.64 3.74 0.25"}}, "notes": ["Whatever has over nine atoms other than H is in a wider cell than the rest. Each energy is taken against its own cell's clean slab."], "notes_on_the_results": {"doubts": ["acac* moves an atom of the slab by 0.8 Å, so it doesn't simply lie on the face as that was cut."]}, "run_times": ["a search for a fragment's poses with the learned potential PET-MAD (138 atoms): 2,880 s on 16 vCPUs (AMD EPYC).", "a search for a step's saddles with the learned potential PET-MAD (138 atoms): 1,628 s on 16 vCPUs (AMD EPYC).", "rev-vdW-DF2 search for a saddle and its ends in our DFT code, with the learned potential PET-MAD choosing the steps, 3 runs (138 atoms): 599 to 3,985 s each on 16 vCPUs (AMD EPYC).", "rev-vdW-DF2 relaxation of a slab in our DFT code (110 atoms): 31 s on 16 vCPUs (AMD EPYC).", "rev-vdW-DF2 single point on a slab in our DFT code, with a search for lower electronic states, 3 runs (110 to 138 atoms): 31 to 430 s each on 16 vCPUs (AMD EPYC).", "r²SCAN+rVV10 single point on a slab in our DFT code, with a search for lower electronic states, 2 runs (110 to 138 atoms): 165 to 350 s each on 16 vCPUs (AMD EPYC).", "optB88-vdW single point on a slab in our DFT code, with a search for lower electronic states, 2 runs (110 to 138 atoms): 66 to 128 s each on 16 vCPUs (AMD EPYC).", "RPBE single point on a slab in our DFT code, with a search for lower electronic states, 2 runs (110 to 138 atoms): 41 to 98 s each on 16 vCPUs (AMD EPYC).", "searches for saddles and their ends with a learned potential, and not DFT (138 atoms): 36 s on one shared H100.", "rev-vdW-DF2 force constants of an adsorbate by finite differences in our DFT code, 5 runs (138 atoms): 807 to 1,207 s each on 16 vCPUs (AMD EPYC)."]}